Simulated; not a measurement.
{"formula": "C14H15FO3S", "space_group": "P-1", "property": "orbital make-up of the electronic states", "method": {"name": "r²SCAN+rVV10, with Löwdin's projections of the states", "program": "our DFT code", "known_error": "In our tests on 61 crystals, our DFT code and VASP agreed within 0.05 eV on a centre and 1 point on a share nine times in ten, but another choice of orbitals often changes a share by 10 to 60% of itself, and typically moves a centre by 0.1 eV, or by 0.3 for an early metal's d and 0.7 for a metal's p."}, "notes": ["Our DFT code projects the states on free atoms' orbitals, made orthogonal by Löwdin's method, and our own script averages over energy, so counts and shares are approximate.", "A shell's centre is the mean energy of the middle 80% of its filled states, over all its element's atoms, and its marks are the means around their 10% and 90% points. Its count includes its share of the bonds, so a formally empty shell has one too.", "What a shell has below the lowest energy that is counted, as in the 2s bands of N, O and F, is left out, so its count can be short.", "Energies are from the valence-band top, and states are counted down to −12 eV. A shell may have gaps between its marks, so its centre is a mean and needn't be a level. Weight in a distant band can pull a mark far out, and the centre too.", "The shares of the highest filled and the lowest empty state are means over any states that are degenerate with them. Those within 0.3 eV can differ, since a flatter band nearby can outweigh that state.", "The rest of the states lies in shells that aren't named, such as most elements' outer s, or in no orbital, as between the atoms.", "The remaining notes are on the crystal's structure and ground state.", "In a crystal of molecules, the gap in r²SCAN+rVV10 was typically 35 to 45% narrower than by G₀W₀ in our tests."], "values": {"filled_shells": {"C 2p": {"electrons_per_atom": 2.7, "centre_eV": -5.03, "lower_mark_eV": -8.9, "upper_mark_eV": -1.4}, "H 1s": {"electrons_per_atom": 0.6, "centre_eV": -5.14, "lower_mark_eV": -9.2, "upper_mark_eV": -2.9}, "O 2p": {"electrons_per_atom": 4.4, "centre_eV": -5.14, "lower_mark_eV": -9.4, "upper_mark_eV": -2.1}, "S 3p": {"electrons_per_atom": 4.0, "centre_eV": -2.08, "lower_mark_eV": -6.6, "upper_mark_eV": -0.1}, "F 2p": {"electrons_per_atom": 5.3, "centre_eV": -6.0, "lower_mark_eV": -9.2, "upper_mark_eV": -3.3}}, "shares_within_0.3_eV_of_the_valence_band_top_percent": {"S 3p": 51, "C 2p": 41, "H 1s": 3, "O 2p": 2, "the rest": 3}, "shares_within_0.3_eV_of_the_conduction_band_bottom_percent": {"C 2p": 81, "O 2p": 7, "H 1s": 5, "the rest": 7}, "shares_of_the_highest_filled_state_percent": {"C 2p": 76, "S 3p": 15, "O 2p": 4, "H 1s": 3, "the rest": 3}, "shares_of_the_lowest_empty_state_percent": {"C 2p": 85, "O 2p": 4, "H 1s": 4, "the rest": 7}}, "structure": {"cell": {"a": 8.215, "b": 9.19, "c": 9.514, "alpha": 91.39, "beta": 91.51, "gamma": 114.31}, "sites": [["C", "2i", 0.0211, 0.1006, 0.1914], ["C", "2i", 0.0105, 0.0652, 0.826], ["C", "2i", 0.0389, 0.6557, 0.1344], ["C", "2i", 0.1282, 0.3453, 0.8416], ["C", "2i", 0.1561, 0.9351, 0.1462], ["C", "2i", 0.1337, 0.814, 0.5805], ["C", "2i", 0.1601, 0.2105, 0.8207], ["C", "2i", 0.1892, 0.7997, 0.1268], ["C", "2i", 0.1988, 0.1856, 0.1712], ["C", "2i", 0.2268, 0.9823, 0.529], ["C", "2i", 0.2283, 0.7091, 0.5378], ["C", "2i", 0.3094, 0.359, 0.1775], ["C", "2i", 0.3715, 0.8102, 0.0983], ["C", "2i", 0.3902, 0.4215, 0.3228], ["H", "2i", -0.0059, 0.76, 0.5415], ["H", "2i", 0.0481, 0.5419, 0.1218], ["H", "2i", 0.1578, 0.0569, 0.5581], ["H", "2i", 0.1594, 0.5872, 0.5731], ["H", "2i", 0.2281, 0.4222, 0.146], ["H", "2i", 0.2319, 0.9795, 0.4143], ["H", "2i", 0.2342, 0.7047, 0.4232], ["H", "2i", 0.2924, 0.2182, 0.8012], ["H", "2i", 0.3641, 0.0392, 0.5726], ["H", "2i", 0.4062, 0.8459, -0.0094], ["H", "2i", 0.3653, 0.7584, 0.582], ["H", "2i", 0.3783, 0.6955, 0.1118], ["H", "2i", 0.4192, 0.3906, 0.1054], ["H", "2i", 0.4733, 0.8997, 0.1682], ["H", "2i", 0.4728, 0.3882, 0.5677], ["O", "2i", 0.2839, 0.0889, 0.1439], ["O", "2i", 0.3798, 0.3323, 0.4193], ["O", "2i", 0.4698, 0.5774, 0.3342], ["S", "2i", 0.1282, 0.8131, 0.7743], ["F", "2i", 0.2684, 0.491, 0.8405]], "relaxed_in": "r²SCAN+rVV10", "starting_structure": "a measured one from the Crystallography Open Database"}, "ground_state": {"method": "r²SCAN+rVV10", "program": "our DFT code", "energy_above_hull_meV_per_atom": 172, "magnetic_order": "none"}, "notes_on_the_results": {"notes": ["The remaining notes are on the crystal's structure and ground state.", "Its volume ends 6% smaller than in the measured structure from which it began. The calculation leaves out thermal and zero-point expansion."]}, "run_times": {"this_property": ["Our DFT code, r²SCAN+rVV10 single point with density of states (68 atoms, 36 k-points, 336-point k-mesh for the density of states): 3.3 min on 16 vCPUs (AMD EPYC)."]}}